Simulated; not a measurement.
{"formula": "TiPdGe", "space_group": "Pnma", "property": "Seebeck coefficient against doping and temperature", "of": {"carriers": "electrons"}, "method": {"name": "Boltzmann equation at a constant relaxation time, on r²SCAN's bands with spin–orbit coupling", "program": "The DFT code and BoltzTraP2 26.3.1", "known_error": "In our tests on six undoped semimetals at 300 K, it had the wrong sign in four, and missed the measured coefficients by 9 to 177 μV/K. In later tests with the DFT code on ScAs and WSi₂, whose bands overlap by over 1 eV, it had the right signs, and missed their small coefficients by up to 7 μV/K. Our only test on a doped crystal whose bands overlap by over 0.1 eV in r²SCAN was Cu₃SbSe₄, which is really a semiconductor, and there it missed measured coefficients by up to 340 μV/K."}, "notes": ["BoltzTraP2 interpolated the bands from 547 k-points that symmetry leaves distinct, and misses further points near the edges by about 4 meV.", "Each mass is that of one parabolic band with as many electrons and the same conductivity or Seebeck coefficient. Those are of the electrons alone, and count the undoped crystal's own among them.", "The values without an axis are for grains of all orientations side by side.", "While one sign of carrier conducts, the coefficient depends on how the relaxation time changes with energy, and not on its length. The second set of values has scattering in proportion to the density of states, which in doped crystals missed measurements by more, nearly always falling short, and sometimes had the wrong sign. Among undoped semimetals it had the measured sign in CoSi, NbP, NbAs, TaAs and ScAs, but on r²SCAN's bands not in Fe₂VAl.", "Doping only moves the Fermi level in the static crystal's bands, which is crude at 10²¹ per cm³. Phonon drag and polarons are left out, and whether the crystal can be so doped or so heated isn't calculated."], "caution": "Some of these results are doubtful; see the notes after them.", "values": {"net_doping_per_cm3": [1e+18, 1e+19, 1e+20, 1e+21], "seebeck_coefficient_microvolt_per_K": {"300 K": [20, 17, -12, -40], "600 K": [18, 16, 3, -66], "900 K": [15, 15, 8, -44]}, "seebeck_coefficient_with_scattering_by_density_of_states_microvolt_per_K": {"300 K": [-28, -28, -27, 10], "600 K": [-24, -24, -23, 5], "900 K": [-12, -12, -11, 1]}, "seebeck_coefficient_by_axis_microvolt_per_K": {"a": {"300 K": [61, 58, 31, -54], "600 K": [58, 57, 42, -68], "900 K": [42, 42, 35, -30]}, "b": {"300 K": [-7, -10, -32, -36], "600 K": [-3, -5, -16, -59], "900 K": [15, 14, 8, -37]}, "c": {"300 K": [22, 19, -17, -37], "600 K": [11, 9, -4, -74], "900 K": [-7, -7, -13, -64]}}, "conductivity_over_relaxation_time_1e18_per_ohm_m_s": {"300 K": [13, 13, 13, 30], "600 K": [21, 21, 21, 28], "900 K": [29, 29, 29, 31]}, "conductivity_over_relaxation_time_by_axis_1e18_per_ohm_m_s": {"a": {"300 K": [10, 10, 9.5, 20], "600 K": [17, 16, 16, 19], "900 K": [24, 24, 23, 23]}, "b": {"300 K": [16, 16, 17, 42], "600 K": [25, 25, 26, 37], "900 K": [35, 35, 35, 38]}, "c": {"300 K": [12, 12, 12, 30], "600 K": [20, 20, 20, 29], "900 K": [28, 28, 28, 32]}}, "undoped_seebeck_coefficient_microvolt_per_K": {"300 K": 21, "600 K": 18, "900 K": 15}, "undoped_seebeck_coefficient_with_scattering_by_density_of_states_microvolt_per_K": {"300 K": -28, "600 K": -24, "900 K": -12}, "undoped_seebeck_coefficient_by_axis_microvolt_per_K": {"a": {"300 K": 61, "600 K": 58, "900 K": 42}, "b": {"300 K": -7, "600 K": -3, "900 K": 15}, "c": {"300 K": 23, "600 K": 11, "900 K": -7}}, "undoped_conductivity_over_relaxation_time_1e18_per_ohm_m_s": {"300 K": 13, "600 K": 21, "900 K": 29}, "undoped_conductivity_over_relaxation_time_by_axis_1e18_per_ohm_m_s": {"a": {"300 K": 10, "600 K": 17, "900 K": 24}, "b": {"300 K": 16, "600 K": 25, "900 K": 35}, "c": {"300 K": 12, "600 K": 20, "900 K": 28}}, "undoped_carriers_of_each_sign_per_cm3": {"300 K": 1.2e+20, "600 K": 3e+20, "900 K": 6.3e+20}, "fermi_level_above_the_conduction_band_bottom_eV": {"300 K": [0.06, 0.07, 0.08, 0.21], "600 K": [0.08, 0.08, 0.09, 0.19], "900 K": [0.09, 0.09, 0.09, 0.16]}, "conductivity_mass_in_electron_masses": {"300 K": [0.51, 0.52, 0.55, 0.93], "600 K": [0.78, 0.78, 0.8, 1.1], "900 K": [1.2, 1.2, 1.2, 1.5]}, "seebeck_mass_in_electron_masses": {"300 K": [1.2, 1.2, 1.3, 1.4], "600 K": [1.5, 1.5, 1.5, 1.7], "900 K": [1.8, 1.8, 1.8, 2.0]}, "highest_power_factor_over_relaxation_time_1e10_W_per_m_K2_s": {"300 K": 5.5, "600 K": 12, "900 K": 6.1}, "doping_at_that_power_factor_per_cm3": {"300 K": 6e+20, "600 K": 1e+21, "900 K": 1e+21}, "seebeck_coefficient_at_that_power_factor_microvolt_per_K": {"300 K": -49, "600 K": -66, "900 K": -44}, "overlap_of_these_bands_eV": 0.13}, "structure": {"cell": {"a": 6.395, "b": 3.844, "c": 7.551}, "sites": [["Ti", "4c", 0.0346, 0.25, 0.1832], ["Pd", "4c", 0.1431, 0.25, 0.5616], ["Ge", "4c", 0.2429, 0.25, 0.876]], "relaxed_in": "r²SCAN", "starting_structure": "a calculated one from the Materials Project"}, "ground_state": {"method": "r²SCAN", "program": "dft", "energy_above_hull_meV_per_atom": 0, "magnetic_order": "none"}, "notes_on_the_results": {"notes": ["The undoped crystal's own electrons and holes change the coefficient by 10 μV/K or more up to 10²⁰ per cm³ at 300 K, up to 10²¹ at 600 K and up to 10²¹ at 900 K, and the second set's often at heavier doping and lower temperature too. Those values, of which some even have their sign reversed, hang on the overlap, and on giving electrons and holes the same relaxation time. HSE06 gives these bands no gap.", "The bands have an overlap of 0.13 eV, against an overlap of 0.16 eV without spin–orbit coupling. A narrow gap or an overlap can change much with the method, and these results with it.", "Within 0.3 eV of their bottom, the conduction bands have minima at a point near k = (0.33, 0, 0.35) (4 valleys) and at a point near k = (0.18, 0.33, 0.35) (4 valleys, 0.30 eV higher). Here k is in the reciprocal axes of the conventional cell. Valleys with a barrier of under 15 meV between them count as one.", "If the real crystal has a gap, even HSE06 may leave it too narrow or closed, since the structure was relaxed without one, which can move the bonds that set it.", "The undoped values hang on the overlap, and the coefficient above all on the assumption that electrons and holes have the same relaxation time. At 300, 600 and 900 K the two sets disagree even in its sign, so the bands alone don't settle it.", "The highest power factor is sought among the dopings of 10¹⁷ to 10²¹ per cm³ that give the coefficient the carriers' own sign, and leave the Fermi level within 0.5 eV of the overlap. At 600 and 900 K it is still rising at one of those limits. At 300, 600 and 900 K its coefficient is under 100 μV/K in size, so the carriers' own conduction of heat would leave a poor thermoelectric.", "The remaining notes are on the crystal's structure and ground state.", "The ground state's bands, in r²SCAN, touch or overlap only slightly, and that functional can close a real gap."]}, "run_times": {"this_property": ["r²SCAN+SOC single point with band energies, 5 runs (12 atoms, 280 k-points): from 41 s (bands at 82 k-points) to 66 s (bands at 196 k-points) on 16 vCPUs (AMD EPYC), summing to 4.4 min.", "BoltzTraP2, band interpolation and Boltzmann transport (12 atoms, 16 bands, 547 irreducible k-points): 20 s on 4 vCPUs (AMD EPYC).", "BoltzTraP2, band interpolation and search for valleys (12 atoms, 16 bands, 547 irreducible k-points): 13 s on 4 vCPUs (AMD EPYC).", "Together these used 72 vCPU-minutes."]}}